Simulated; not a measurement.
{"material": "Fe(110) on Al₂O₃(100) (β-gallia structure)", "family": "metal films on oxides and halides", "design": {"metal": "Fe(110)", "substrate": "theta-Al2O3(100)"}, "interface": "Fe(110) on Al₂O₃(100) (β-gallia structure)", "metal_structure": "bcc", "model": "A clean film on a clean face, at 0 K. It is strained to a common cell with at least six of its atoms to a layer, and never to a smaller one or a multiple of that, even where the two lattices match, so it usually meets the face at many different sites. The work of adhesion is the work to part them, or twice the metal's surface energy if that is less. The contact angle follows from it by the Young–Dupré equation.", "method": "r²SCAN+rVV10 with PAW at 450 eV, in the DFT code. The learned potential PET-MAD searched for the face's reconstruction and the film's placing, and DFT relaxed the lowest that it found, with the ceramic's lower half held and the film's outer layers rigid. There is no dipole correction. Each material's crystal and surface energy, and an insulator's band edges, were calculated once beforehand, and aren't among this design's timed runs.", "check_against_measurements": {"summary": "The work of adhesion was compared with published wetting, mostly read at second hand (Harding 1970, Ogino 1973, Li 1992, Gladkikh 2015, and others). Nearly all is of liquid drops, whose works were divided by 0.78, the median ratio of the liquids' measured tensions to the calculated surface energies. On 46 pairs, changes were 0.73 J/m² off, against 0.84 for predicting none, but changes of substrate alone were no better than predicting none, and Fe, Co and Ni on silica came out about 1 J/m² too low. So the least change is supported only for a change of metal. A single contact angle, fitted to all pairs, does better, at 0.60. Pairs that reacted in the laboratory were left out, though some are allowed here, such as Ti on MgO. The angle was not scored, and the height and the barrier are unchecked. Three pairs that were found later, on Y₂O₃ and BaTiO₃, were missed by 0.4 to 0.6 J/m², and leave those figures nearly as they are. Only 16 of the listed crystals were compared, so the rest are unchecked, as are films of Sb, Bi and compounds.", "properties": {"work of adhesion": {"bar": "missed, with an error in a change of 0.73 J/m² where at most 0.45 was allowed, and 73% of signs right where 80% were needed", "least_change_taken_as_resolved": "0.8 J/m²"}}, "failed": {"a work of adhesion's change between two substrates": "an error in a change of 0.68 J/m², against a bar of 0.45 and 0.60 for predicting no change"}}, "warnings": ["PET-MAD has no spin and distorts iron films, so this placing is little better than random. A defect left in the film can lower the work by about 0.25 J/m².", "The pair was screened for reactions by a potential with no spin, which can miss this metal's."], "work_of_adhesion_J_per_m2": 0.79, "work_to_part_J_per_m2": 0.79, "work_to_part_before_sides_relax_J_per_m2": 1.29, "work_to_part_by_PET_MAD_J_per_m2": 0.96, "given_back_as_sides_relax_J_per_m2": {"film": 0.24, "ceramic": 0.26}, "contact_angle_degrees": 136, "metal_surface_energy_J_per_m2": 2.84, "ceramic_surface_energy_mean_of_both_faces_J_per_m2": 1.01, "first_layer_above_highest_ceramic_atom_angstrom": 2.31, "first_layer_to_nearest_ceramic_atom": {"Fe–O": {"least_angstrom": 2.21, "mean_angstrom": 2.57, "film_atoms": 11, "film_atoms_near_the_least": 6, "near_means_within_angstrom": 0.35}, "Fe–Al": {"least_angstrom": 2.73, "mean_angstrom": 3.03, "film_atoms": 11, "film_atoms_near_the_least": 8, "near_means_within_angstrom": 0.35}}, "in_the_top_angstrom_of_a_cell_of_the_bare_face": "2 O and 2 Al", "area_angstrom2": 65.2, "film_principal_strains": [0.0464, -0.017], "angle_as_laid_between_film_shortest_in_plane_bond_and_face_shortest_repeat_degrees": 12.1, "k_mesh": [4, 3, 1], "electron_barrier_with_HSE06_edges_eV": 2.34, "ceramic_HSE06_gap_on_its_mesh_eV": 6.62, "barrier_range_over_the_middle_atoms_eV": 0.26, "barrier_definition": "The bulk's HSE06 conduction edge, lined up on the electrostatic potential at the slab's middle atoms, less the slab's r²SCAN+rVV10 Fermi level. The range is the span of those atoms' line-ups. That span is between single sites of a thin, relaxed slab, and isn't the mean's error. In 173 test designs the innermost atoms alone moved the mean by at most about 0.25 eV.", "bulk_HSE06_and_r2SCAN_edges_seconds_on_16_CPUs": 48, "crystals": ["Al₂O₃ is indexed in C2/m, with a = 11.780 Å, b = 2.905 Å, c = 5.611 Å, β = 104.1°, as DFT relaxed it. It started from the Crystallography Open Database's entry 1200005, which PET-MAD relaxed first."], "structure_relaxed_by_PET_MAD": {"cell_angstrom": [[2.905, 5.611, 0.0], [-8.714, 5.611, 0.0], [0.0, 0.0, 28.295]], "elements": ["O", "O", "O", "O", "O", "O", "O", "O", "Al", "Al", "Al", "Al", "Al", "Al", "Al", "Al", "O", "O", "O", "O", "O", "O", "O", "O", "Al", "Al", "Al", "Al", "Al", "Al", "Al", "Al", "O", "O", "O", "O", "O", "O", "O", "O", "O", "O", "O", "O", "O", "O", "O", "O", "Al", "Al", "Al", "Al", "Al", "Al", "Al", "Al", "O", "O", "O", "O", "O", "O", "O", "O", "Al", "Al", "Al", "Al", "Al", "Al", "Al", "Al", "O", "O", "O", "O", "O", "O", "O", "O", "Fe", "Fe", "Fe", "Fe", "Fe", "Fe", "Fe", "Fe", "Fe", "Fe", "Fe", "Fe", "Fe", "Fe", "Fe", "Fe", "Fe", "Fe", "Fe", "Fe", "Fe", "Fe", "Fe", "Fe", "Fe", "Fe", "Fe", "Fe", "Fe", "Fe", "Fe", "Fe", "Fe", "Fe", "Fe", "Fe", "Fe", "Fe", "Fe", "Fe", "Fe", "Fe", "Fe", "Fe"], "positions_angstrom": [[-5.81, 8.298, 5.5], [-2.905, 8.298, 5.5], [0.0, 2.686, 5.5], [-2.905, 2.686, 5.5], [-5.81, 5.85, 5.529], [-2.905, 5.85, 5.529], [0.0, 0.238, 5.529], [0.0, 5.85, 5.529], [-4.357, 7.078, 5.748], [-1.452, 7.078, 5.748], [-7.262, 7.078, 5.748], [-1.452, 1.467, 5.748], [-5.81, 9.872, 6.349], [-5.81, 4.261, 6.349], [-0.0, 4.261, 6.349], [-2.905, 4.261, 6.349], [-4.357, 9.852, 7.364], [-4.357, 4.24, 7.364], [1.452, 4.24, 7.364], [-1.453, 4.24, 7.364], [-4.357, 7.108, 7.562], [-1.453, 7.108, 7.562], [-7.262, 7.108, 7.562], [-1.453, 1.496, 7.562], [-5.81, 7.07, 8.522], [-2.905, 7.07, 8.522], [-0.0, 1.459, 8.522], [-0.0, 7.07, 8.522], [-4.357, 9.95, 9.262], [-4.357, 4.338, 9.262], [1.452, 4.338, 9.262], [-1.452, 4.338, 9.262], [-5.81, 11.127, 9.298], [-5.81, 5.516, 9.298], [0.0, 5.516, 9.298], [-2.905, 5.516, 9.298], [-5.81, 8.594, 9.436], [-2.905, 8.594, 9.436], [0.0, 2.982, 9.436], [-2.905, 2.982, 9.436], [-4.353, 9.767, 11.217], [-4.358, 4.165, 11.228], [1.46, 4.162, 11.205], [-1.459, 4.165, 11.226], [-4.347, 7.242, 11.359], [-1.456, 7.243, 11.352], [-7.256, 7.249, 11.319], [-1.453, 1.649, 11.348], [-5.802, 8.42, 11.343], [-2.9, 8.424, 11.36], [0.008, 2.818, 11.337], [-2.914, 2.818, 11.353], [-4.351, 5.689, 12.167], [-1.457, 5.69, 12.155], [-7.262, 5.695, 12.115], [1.469, 5.693, 12.116], [-5.828, 5.677, 13.133], [-2.901, 5.646, 13.182], [0.01, 0.065, 13.124], [0.021, 5.641, 13.115], [-5.81, 8.536, 13.241], [-2.894, 8.515, 13.276], [0.027, 2.912, 13.226], [-2.929, 2.911, 13.262], [-4.361, 8.527, 14.226], [-4.36, 2.865, 14.281], [1.462, 2.899, 14.216], [-1.442, 2.862, 14.168], [-5.842, 5.733, 15.003], [-2.906, 5.66, 15.078], [0.014, 0.103, 15.036], [0.052, 5.634, 14.974], [-4.406, 6.964, 15.05], [-1.396, 6.873, 15.078], [-7.281, 6.999, 15.141], [-1.421, 1.312, 15.009], [-4.388, 10.099, 15.072], [-4.425, 4.441, 15.12], [1.503, 4.429, 15.118], [-1.377, 4.361, 15.089], [-1.339, 1.384, 17.049], [-1.003, 3.914, 17.097], [-3.227, 3.15, 17.388], [-0.86, 6.444, 17.158], [-2.986, 5.657, 17.544], [-5.092, 4.703, 17.203], [-2.679, 8.068, 17.369], [-4.868, 7.239, 17.089], [-7.367, 7.506, 17.251], [-4.588, 9.723, 17.105], [1.629, 4.499, 17.218], [0.152, 0.666, 18.836], [0.513, 3.299, 18.902], [-1.706, 2.552, 18.968], [0.737, 5.817, 18.888], [-1.453, 4.993, 19.033], [-3.987, 4.441, 19.172], [-1.268, 7.542, 19.098], [-3.754, 7.097, 19.09], [-6.046, 6.361, 18.893], [-3.44, 9.549, 19.016], [-5.808, 8.747, 18.762], [-1.129, 1.072, 20.776], [-0.865, 3.623, 20.776], [-3.242, 3.113, 20.776], [-0.601, 6.174, 20.776], [-2.977, 5.664, 20.776], [-5.354, 5.153, 20.776], [-2.713, 8.214, 20.776], [-5.09, 7.704, 20.776], [-7.467, 7.194, 20.776], [-4.826, 10.255, 20.776], [1.512, 4.133, 20.776], [-0.073, 0.052, 22.795], [0.191, 2.603, 22.795], [-2.185, 2.093, 22.795], [0.456, 5.153, 22.795], [-1.921, 4.643, 22.795], [-4.298, 4.133, 22.795], [-1.657, 7.194, 22.795], [-4.034, 6.684, 22.795], [-6.41, 6.174, 22.795], [-3.77, 9.234, 22.795], [-6.146, 8.724, 22.795]]}, "structure_relaxed_by_DFT": {"cell_angstrom": [[2.905, 5.611, 0.0], [-8.714, 5.611, 0.0], [0.0, 0.0, 28.295]], "elements": ["O", "O", "O", "O", "O", "O", "O", "O", "Al", "Al", "Al", "Al", "Al", "Al", "Al", "Al", "O", "O", "O", "O", "O", "O", "O", "O", "Al", "Al", "Al", "Al", "Al", "Al", "Al", "Al", "O", "O", "O", "O", "O", "O", "O", "O", "O", "O", "O", "O", "O", "O", "O", "O", "Al", "Al", "Al", "Al", "Al", "Al", "Al", "Al", "O", "O", "O", "O", "O", "O", "O", "O", "Al", "Al", "Al", "Al", "Al", "Al", "Al", "Al", "O", "O", "O", "O", "O", "O", "O", "O", "Fe", "Fe", "Fe", "Fe", "Fe", "Fe", "Fe", "Fe", "Fe", "Fe", "Fe", "Fe", "Fe", "Fe", "Fe", "Fe", "Fe", "Fe", "Fe", "Fe", "Fe", "Fe", "Fe", "Fe", "Fe", "Fe", "Fe", "Fe", "Fe", "Fe", "Fe", "Fe", "Fe", "Fe", "Fe", "Fe", "Fe", "Fe", "Fe", "Fe", "Fe", "Fe", "Fe", "Fe"], "positions_angstrom": [[-5.81, 8.298, 5.5], [-2.905, 8.298, 5.5], [0.0, 2.686, 5.5], [-2.905, 2.686, 5.5], [-5.81, 5.85, 5.529], [-2.905, 5.85, 5.529], [0.0, 0.238, 5.529], [0.0, 5.85, 5.529], [-4.357, 7.078, 5.748], [-1.452, 7.078, 5.748], [-7.262, 7.078, 5.748], [-1.452, 1.467, 5.748], [-5.81, 9.872, 6.349], [-5.81, 4.261, 6.349], [-0.0, 4.261, 6.349], [-2.905, 4.261, 6.349], [-4.357, 9.852, 7.364], [-4.357, 4.24, 7.364], [1.452, 4.24, 7.364], [-1.453, 4.24, 7.364], [-4.357, 7.108, 7.562], [-1.453, 7.108, 7.562], [-7.262, 7.108, 7.562], [-1.453, 1.496, 7.562], [-5.81, 7.07, 8.522], [-2.905, 7.07, 8.522], [-0.0, 1.459, 8.522], [-0.0, 7.07, 8.522], [-4.357, 9.95, 9.262], [-4.357, 4.338, 9.262], [1.452, 4.338, 9.262], [-1.452, 4.338, 9.262], [-5.81, 11.127, 9.298], [-5.81, 5.516, 9.298], [0.0, 5.516, 9.298], [-2.905, 5.516, 9.298], [-5.81, 8.594, 9.436], [-2.905, 8.594, 9.436], [0.0, 2.982, 9.436], [-2.905, 2.982, 9.436], [-4.353, 9.77, 11.193], [-4.354, 4.166, 11.211], [1.453, 4.161, 11.187], [-1.458, 4.171, 11.208], [-4.349, 7.236, 11.33], [-1.453, 7.24, 11.337], [-7.261, 7.248, 11.297], [-1.456, 1.64, 11.31], [-5.804, 8.415, 11.352], [-2.9, 8.418, 11.37], [-0.001, 2.816, 11.351], [-2.909, 2.816, 11.369], [-4.345, 5.69, 12.166], [-1.462, 5.693, 12.169], [-7.259, 5.697, 12.103], [1.453, 5.693, 12.103], [-5.826, 5.684, 13.11], [-2.905, 5.662, 13.175], [0.002, 0.053, 13.086], [0.021, 5.639, 13.11], [-5.81, 8.539, 13.212], [-2.903, 8.533, 13.243], [0.005, 2.901, 13.213], [-2.903, 2.909, 13.244], [-4.363, 8.536, 14.2], [-4.356, 2.891, 14.237], [1.455, 2.891, 14.187], [-1.442, 2.858, 14.199], [-5.824, 5.716, 14.965], [-2.901, 5.689, 15.1], [0.004, 0.079, 14.936], [0.019, 5.666, 14.963], [-4.419, 7.019, 15.107], [-1.415, 6.912, 15.04], [-7.279, 6.97, 15.074], [-1.418, 1.302, 15.06], [-4.387, 10.078, 15.093], [-4.394, 4.464, 15.079], [1.478, 4.408, 15.105], [-1.385, 4.362, 15.131], [-1.135, 1.244, 17.327], [-0.885, 3.881, 17.26], [-3.18, 3.249, 17.597], [-0.627, 6.368, 17.527], [-2.89, 5.705, 17.827], [-5.156, 5.033, 17.53], [-2.594, 8.152, 17.598], [-4.893, 7.513, 17.257], [-7.376, 7.158, 17.328], [-4.655, 10.166, 17.334], [1.592, 4.268, 17.311], [0.006, 0.092, 19.336], [0.275, 2.661, 19.317], [-2.068, 2.127, 19.429], [0.572, 5.2, 19.372], [-1.76, 4.637, 19.511], [-4.214, 4.178, 19.53], [-1.563, 7.239, 19.53], [-4.021, 6.777, 19.508], [-6.359, 6.205, 19.373], [-3.713, 9.28, 19.428], [-6.069, 8.742, 19.319], [-1.034, 1.122, 21.432], [-0.77, 3.673, 21.432], [-3.147, 3.163, 21.432], [-0.506, 6.224, 21.432], [-2.883, 5.713, 21.432], [-5.26, 5.203, 21.432], [-2.619, 8.264, 21.432], [-4.996, 7.754, 21.432], [-7.372, 7.244, 21.432], [-4.732, 10.304, 21.432], [1.606, 4.183, 21.432], [0.022, 0.102, 23.451], [0.286, 2.653, 23.451], [-2.091, 2.142, 23.451], [0.55, 5.203, 23.451], [-1.827, 4.693, 23.451], [-4.203, 4.183, 23.451], [-1.563, 7.244, 23.451], [-3.939, 6.734, 23.451], [-6.316, 6.224, 23.451], [-3.675, 9.284, 23.451], [-6.052, 8.774, 23.451]]}, "run_times": ["search of a film's placings with PET-MAD (124 atoms): 161 s on 16 vCPUs (AMD EPYC).", "r²SCAN+rVV10 relaxation of a slab (124 atoms): 1,184 s on 60 vCPUs (AMD EPYC).", "r²SCAN+rVV10 relaxation of a slab, 4 runs (44 to 80 atoms): 95 to 394 s each on 16 vCPUs (AMD EPYC, Intel Xeon).", "r²SCAN+rVV10 levels of a slab (124 atoms): 128 s on 60 vCPUs (Intel Xeon)."]}